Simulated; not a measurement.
{"formula": "Cu2HgSiTe3S", "space_group": "Cm", "property": "lattice thermal conductivity", "of": {"temperature_K": 300}, "method": {"name": "the phonons' Boltzmann equation with three-phonon, four-phonon and isotope scattering, and wave-like tunnelling between branches, on forces from r²SCAN+rVV10", "program": "The DFT code, phono3py 4.13 and FourPhonon 1.3, with our own scripts for the force constants", "known_error": "In our test of r²SCAN near 300 K on 44 crystals that are bonded in three dimensions, it lay typically 13% above single crystals' measured values and 50% above polycrystals', and one in ten was off by a factor of 2."}, "notes": ["Te and S are ordered here on sites with like surroundings, over which a real sample may mix them at random. The conductivity is the ordered model's. Scattering by disorder is left out, so the disordered alloy's may be several times lower, above all where it mixes unlike masses.", "The conductivity is a mean over directions, for the perfect lattice as it is at 0 K, whether or not that survives to this temperature.", "The force constants were fitted to the forces in 178 randomly displaced supercells, with Born charges found by perturbation theory with r²SCAN.", "The strongest bonds set the cubic forces' share, which says little of a loosely held atom.", "The carriers' medians are weighted by the heat that each mode carries, and that of the free path needn't be the product of the other two. These medians follow whichever modes still carry the heat, so more scattering can raise them.", "Branches are counted from the lowest at each wavevector.", "The phonons' mesh has 1,458 wavevectors, and a listed mode's share of the heat is that of all its equivalent wavevectors together. The modes nearest Γ also stand for the longer waves that the mesh misses, so their shares, and those of the lowest frequencies, depend on the mesh. The four-phonon rates are sampled at random, so the lifetime and share of a mode that is scattered mostly that way can be far off.", "Tunnelling between branches is in the conductivity, and is left out of the shares of the heat and of the medians.", "An element's sites are numbered in the order in which the structure lists them.", "Wavevectors q are in the reciprocal axes of the conventional cell.", "The values leave out spin–orbit coupling.", "The remaining notes are on the crystal's structure and ground state.", "r²SCAN+rVV10 puts Cu's and Ag's filled d levels too high, so such a compound's gap is typically 0.6 to 1.1 eV too narrow, and can close."], "values": {"conductivity_W_per_m_K": 1.2, "conductivity_by_axis_W_per_m_K": {"a": 1.4, "b": 1.3, "c": 1.2}, "principal_conductivities_W_per_m_K": [0.98, 1.3, 1.4], "isotopically_pure_conductivity_W_per_m_K": 1.2, "conductivity_in_100_nm_grains_W_per_m_K": 0.85, "conductivity_by_axis_within_one_100_nm_grain_W_per_m_K": {"a": 0.98, "b": 0.91, "c": 0.83}, "frequency_below_which_heat_is_carried_in_100_nm_grains_cm-1": {"50%": 44, "90%": 98}, "percent_of_heat_by_the_lowest_three_branches_in_100_nm_grains": 45, "lattice_thermal_diffusivity_mm2_per_s": 0.79, "isochoric_heat_capacity_MJ_per_m3_K": 1.54, "heat_carriers": {"median_free_path_nm": 22, "median_speed_km_per_s": 1.6, "median_lifetime_ps": 14, "percent_of_heat_capacity_that_carries_half_the_heat": 0.63}, "frequency_below_which_heat_is_carried_cm-1": {"50%": 25, "90%": 81}, "percent_of_heat_by_frequency_cm-1": {"0 to 20": 39, "20 to 40": 22, "40 to 60": 19, "60 to 80": 10, "80 to 100": 4, "100 to 120": 3, "over 120": 3}, "percent_of_heat_by_branch": {"1": 29, "2": 20, "3": 12, "4": 10, "5": 8, "6": 2, "7 to 24": 18}, "modes_that_carry_the_most_heat": [{"branch": 1, "at": "q = (1/9, 0, 0)", "equivalent_wavevectors": 2, "frequency_cm-1": 9, "speed_km_per_s": 1.7, "lifetime_ps": 310, "percent_of_heat": 4.3}, {"branch": 1, "at": "q = (1/9, 1/9, −1/9)", "equivalent_wavevectors": 4, "frequency_cm-1": 12, "speed_km_per_s": 1.9, "lifetime_ps": 100, "percent_of_heat": 3.1}, {"branch": 1, "at": "q = (1/9, 1/9, 0)", "equivalent_wavevectors": 4, "frequency_cm-1": 12, "speed_km_per_s": 2.1, "lifetime_ps": 90, "percent_of_heat": 3.1}, {"branch": 1, "at": "q = (0, 1/9, 0)", "equivalent_wavevectors": 2, "frequency_cm-1": 7, "speed_km_per_s": 1.6, "lifetime_ps": 290, "percent_of_heat": 2.9}, {"branch": 2, "at": "q = (1/9, 0, −1/9)", "equivalent_wavevectors": 2, "frequency_cm-1": 10, "speed_km_per_s": 1.9, "lifetime_ps": 140, "percent_of_heat": 2.5}, {"branch": 3, "at": "q = (0, 1/9, 0)", "equivalent_wavevectors": 2, "frequency_cm-1": 18, "speed_km_per_s": 3.8, "lifetime_ps": 39, "percent_of_heat": 2.2}, {"branch": 1, "at": "q = (1/9, 0, −1/9)", "equivalent_wavevectors": 2, "frequency_cm-1": 9, "speed_km_per_s": 1.7, "lifetime_ps": 130, "percent_of_heat": 1.8}, {"branch": 2, "at": "q = (0, 0, 1/9)", "equivalent_wavevectors": 2, "frequency_cm-1": 14, "speed_km_per_s": 2.0, "lifetime_ps": 86, "percent_of_heat": 1.7}], "heat_capacity_weighted_anharmonic_linewidth_percent_of_frequency": 3.7, "that_linewidth_without_four_phonon_scattering_percent": 2.4, "cubic_forces_at_classical_thermal_displacements_percent_of_harmonic": 23, "four_phonon_percent_of_heat_carrying_phonons_scattering": 28, "tunnelling_percent_of_conductivity": 6}, "structure": {"cell": {"a": 8.411, "b": 8.466, "c": 7.002, "beta": 125.91}, "sites": [["Cu", "4b", 0, 0.2233, 0], ["Hg", "2a", 0.5018, 0, 0.4775], ["Si", "2a", 0.0093, 0, 0.455], ["Te", "2a", 0.6353, 0, 0.1895], ["Te", "4b", 0.1296, 0.2261, 0.7465], ["S", "2a", 0.0992, 0, 0.2227]], "relaxed_in": "r²SCAN+rVV10", "starting_structure": "a calculated one from the Open Quantum Materials Database"}, "ground_state": {"method": "r²SCAN+rVV10", "program": "dft", "energy_above_hull_meV_per_atom": 45, "magnetic_order": "none"}, "notes_on_the_results": {"notes": ["The direction of the lowest principal value lies 8° from the normal to a and b.", "The conductivity would be 48% higher without four-phonon scattering, and 1% lower in the relaxation-time approximation.", "Our own correction for the longest sound waves, which phono3py's mesh samples poorly, gives 13% of the conductivity.", "The grains' walls are taken to scatter every phonon. The conductivity in grains includes 0.08 W/(m K) of tunnelling, which was calculated again with the walls' scattering added to the modes' widths. The values by axis within one grain include tunnelling.", "Tunnelling isn't calculated again for the mean values without four-phonon scattering and with one isotope of each element, but is held at 0.08 W/(m K).", "By the fitted force constants, the lowest optical mode at Γ is 29 cm⁻¹, moving the atoms mostly along a, with 59% of its kinetic energy on Hg, 26% on Te (21% on Te2) and 13% on Cu; and the lowest mode of the waves that double the cell, at q = (0, 0, 1/2), is 24 cm⁻¹, moving the atoms mostly along a, with 79% of its kinetic energy on Hg and 13% on Te. Under 40 cm⁻¹ the fit can be off by tens of cm⁻¹, and can hide a weak instability. A mode can be low because its atoms are heavy, so these shares needn't show which atom is held most loosely.", "A separate calculation of its harmonic spectrum, by frozen waves, found no imaginary mode at its own wavevectors."]}, "run_times": {"this_property": ["Drawing of randomly displaced supercells: 2 s on 4 vCPUs (AMD EPYC).", "r²SCAN+rVV10 single point, 182 runs: from 15 s (32 atoms, 16 k-points) to 78 s (40 atoms, 60 k-points) on 16 vCPUs, summing to 84 min.", "r²SCAN DFPT permittivity and Born charges with their ground state (8 atoms, 200 k-points, further k-points of its own for the field's response): 2.5 min on 16 vCPUs (AMD EPYC).", "phono3py and FourPhonon, phonon Boltzmann transport with three-phonon scattering and randomly sampled four-phonon processes, after a fit of force constants to given forces (8 atoms, 1,458 three-phonon q-points): 7.2 min on 16 vCPUs (AMD EPYC).", "Together these used 25 vCPU-hours."]}}